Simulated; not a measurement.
{"formula": "Ni4Pt2Ge", "space_group": "P1", "property": "relaxed structure and formation energy", "method": {"name": "r²SCAN", "program": "dft", "known_error": "On magnetic metals in our tests, it missed measured formation enthalpies by 0.08 eV per atom and volumes by 2% on average. Its competing phases and elements may have used any of our builds. Put on one zero, their energies agreed within 0.13 meV per atom in nine of ten, but about one magnetic run in fifty ended in another state."}, "notes": ["A learned potential took the relaxation's first steps, and DFT finished it. No distortion of lower symmetry was looked for, except any that an order of spins or orbitals brings, so the crystal may be unstable against one.", "The values with spin–orbit coupling rest on a further run, with no atom moved and the spins started along c. All the others leave it out.", "The hull is built from a list of measured and predicted phases of these elements, in the same method. Most of those were relaxed by a learned potential and then loosely by DFT, which in a few left the potential's cell as it was.", "In our tests the cohesive energies of 22 transition metals missed by 0.4 eV per atom on average, and a compound carries its elements' errors in proportion.", "The states at the Fermi level are averaged over about 0.1 eV.", "A label such as Ni1 counts that element's sites, in the structure's order.", "The formation energy is relative to ferromagnetic fcc Ni, fcc Pt and diamond Ge.", "Our list of phases has no other structure of this formula, so none was compared.", "r²SCAN can give a metal moments that are too large, or that the real one lacks, and can choose the wrong order."], "values": {"formation_energy_eV_per_atom": -0.124, "energy_above_hull_meV_per_atom": 86, "cohesive_energy_eV_per_atom": 4.96, "band_gap_eV": 0.0, "states_at_fermi_level_per_eV_per_atom": 0.94, "unenhanced_sommerfeld_coefficient_mJ_per_K2_per_mol_of_atoms": 2.23, "density_g_per_cm3": 13.21, "volume_Å3_per_atom": 12.52, "magnetic_order": "ferromagnetic", "kind_of_order_is_decided_in_this_method": true, "net_moment_μB_per_formula_unit": 2.47, "formation_energy_with_spin_orbit_eV_per_atom": -0.119, "band_gap_with_spin_orbit_eV": 0.0, "states_at_fermi_level_with_spin_orbit_per_eV_per_atom": 1.01, "dimensions_of_bonding": 3, "is_polar": true, "nearest_neighbours_Å": {"Ni–Ge": 2.4, "Ni–Ni": 2.46, "Ni–Pt": 2.5, "Pt–Ge": 2.52}, "neighbours": {"Ni1": "5 Ni at 2.46 to 2.81 Å, 3 Ge (1 at 2.51, 1 at 2.53 and 1 at 2.79 Å) and 4 Pt at 2.52 to 2.72 Å [cuboctahedron]", "Ni2": "1 Ge at 2.40 Å, 8 Ni at 2.47 to 2.81 Å and 3 Pt (1 at 2.54, 1 at 2.55 and 1 at 2.59 Å) [cuboctahedron]", "Ni3": "6 Ni at 2.46 to 2.68 Å, 2 Ge at 2.53 and 2.55 Å and 4 Pt at 2.60 to 2.74 Å [cuboctahedron]", "Ni4 and Ni6": "2 Ge at 2.45 to 2.65 Å, 6 Ni at 2.55 to 2.70 Å and 4 Pt at 2.50 to 2.70 Å [cuboctahedron]", "Ni5": "7 Ni at 2.49 to 2.80 Å, 2 Ge at 2.53 and 2.57 Å and 3 Pt (1 at 2.61, 1 at 2.62 and 1 at 2.70 Å) [cuboctahedron]", "Ni7": "6 Ni at 2.49 to 2.64 Å, 3 Ge (1 at 2.50, 1 at 2.63 and 1 at 2.81 Å) and 3 Pt (1 at 2.51, 1 at 2.60 and 1 at 2.63 Å) [cuboctahedron]", "Ni8": "8 Ni at 2.47 to 2.80 Å, 1 Ge at 2.49 Å and 3 Pt (1 at 2.51, 1 at 2.61 and 1 at 2.64 Å) [cuboctahedron]", "Pt1": "6 Ni at 2.52 to 2.74 Å, 4 Pt at 2.62 to 2.74 Å and 2 Ge at 2.63 and 2.80 Å [cuboctahedron]", "Pt2": "7 Ni at 2.50 to 2.70 Å, 2 Ge at 2.52 and 2.72 Å and 3 Pt (1 at 2.74, 1 at 2.77 and 1 at 2.80 Å) [cuboctahedron]", "Pt3": "8 Ni at 2.51 to 2.72 Å, 1 Ge at 2.58 Å and 3 Pt (1 at 2.73, 1 at 2.75 and 1 at 2.80 Å) [cuboctahedron]", "Pt4": "1 Ge at 2.56 Å, 7 Ni at 2.59 to 2.67 Å and 4 Pt at 2.62 to 2.77 Å [cuboctahedron]", "Ge1": "9 Ni at 2.40 to 2.81 Å, 2 Pt at 2.72 and 2.80 Å and 1 Ge at 2.95 Å [cuboctahedron]", "Ge2": "7 Ni at 2.48 to 2.79 Å, 4 Pt at 2.52 to 2.63 Å and 1 Ge at 2.95 Å [cuboctahedron]"}, "lowest_mixture_of_other_formulas": [{"formula": "Ni3Pt", "space_group": "Pm-3m", "share_of_atoms": 0.571, "formation_energy_eV_per_atom": -0.09, "structure_is_from": "the Materials Project"}, {"formula": "NiPtGe", "space_group": "P4/nmm", "share_of_atoms": 0.429, "formation_energy_eV_per_atom": -0.371, "structure_is_by_analogy": true}], "energy_above_that_mixture_meV_per_atom": 86}, "structure": {"cell": {"a": 5.295, "b": 5.724, "c": 6.396, "alpha": 69.12, "beta": 88.66, "gamma": 76.01}, "sites": [["Ni", "1a", 0, 0, 0], ["Ni", "1a", 0.0466, 0.6881, 0.458], ["Ni", "1a", 0.1113, 0.4193, 0.8635], ["Ni", "1a", 0.1857, 0.1284, 0.3008], ["Ni", "1a", 0.3893, 0.2533, 0.6005], ["Ni", "1a", 0.5334, 0.7021, 0.4555], ["Ni", "1a", 0.755, 0.8555, 0.7308], ["Ni", "1a", 0.911, 0.2794, 0.5839], ["Pt", "1a", 0.3261, 0.5694, 0.165], ["Pt", "1a", 0.623, 0.4125, 0.8594], ["Pt", "1a", 0.6992, 0.1141, 0.3181], ["Pt", "1a", 0.8289, 0.5813, 0.1569], ["Ge", "1a", 0.2283, 0.8483, 0.7033], ["Ge", "1a", 0.4716, 0.0041, 0.0253]], "relaxed_in": "r²SCAN", "before_relaxation": {"source": "a calculated one from the Alexandria database", "space_group": "P1", "cell": {"a": 5.34, "b": 5.773, "c": 6.449, "alpha": 68.76, "beta": 87.5, "gamma": 76.32}, "sites": [["Ni", "1a", 0, 0, 0], ["Ni", "1a", 0.0329, 0.6904, 0.4633], ["Ni", "1a", 0.108, 0.4281, 0.8729], ["Ni", "1a", 0.1766, 0.1277, 0.3037], ["Ni", "1a", 0.3803, 0.25, 0.6125], ["Ni", "1a", 0.5216, 0.6984, 0.4663], ["Ni", "1a", 0.7437, 0.8554, 0.7398], ["Ni", "1a", 0.8983, 0.2778, 0.5875], ["Pt", "1a", 0.3202, 0.5636, 0.1758], ["Pt", "1a", 0.6208, 0.4124, 0.8685], ["Pt", "1a", 0.689, 0.1123, 0.3219], ["Pt", "1a", 0.8213, 0.582, 0.1653], ["Ge", "1a", 0.2148, 0.8538, 0.704], ["Ge", "1a", 0.4637, 0.0033, 0.0307]]}}, "run_times": {"relaxation_and_ground_state": ["The learned potential PET-OMat, first guess at the structure, which DFT may not use (14 atoms): 14 s on 4 vCPUs (AMD EPYC).", "r²SCAN single point (14 atoms, 60 k-points, spin-polarised): 99 s on 4 vCPUs (Intel Xeon).", "r²SCAN single point, 50 runs: from 10 s (14 atoms, 210 k-points, light settings) to 9.0 min (28 atoms, 105 k-points, spin-polarised, light settings) on 16 vCPUs, summing to 1.7 h.", "r²SCAN relaxation, 3 runs (spin-polarised): from 3.0 min (14 atoms, 245 k-points, 6 steps) to 7.0 min (28 atoms, 128 k-points, 5 steps) on 16 vCPUs (Intel Xeon), summing to 16 min.", "r²SCAN single point (14 atoms, 210 k-points, spin-polarised, light settings): 6.2 min on 16 vCPUs (Intel Xeon).", "r²SCAN single point, 3 runs (14 atoms, 210 k-points, spin-polarised, light settings): 4.3 to 4.4 min each on 32 vCPUs (Intel Xeon), summing to 13 min.", "r²SCAN single point, with its SCF unconverged, 3 runs (14 atoms, 210 k-points, spin-polarised, light settings): 10 to 16 min each on 16 vCPUs (Intel Xeon), summing to 37 min.", "r²SCAN single point with band energies, 2 runs (14 atoms, 576 k-points, bands at 332 k-points, spin-polarised): 5.0 to 5.3 min each on 16 vCPUs (Intel Xeon).", "r²SCAN single point with density of states (14 atoms, 120 k-points, 960-point k-mesh for the density of states, spin-polarised): 2.4 min on 16 vCPUs (Intel Xeon).", "r²SCAN+SOC single point with density of states (14 atoms, 120 k-points, 960-point k-mesh for the density of states): 12 min on 16 vCPUs (Intel Xeon).", "Together these used 56 vCPU-hours."]}}